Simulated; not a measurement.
{"formula": "Cs2B12Br12", "space_group": "R-3", "property": "band gap", "method": {"name": "HSE06, without phonons or spin–orbit coupling, but for the values that name the coupling", "program": "dft", "known_error": "In our tests on 150 semiconductors to which it gave 1 to 4 eV, HSE06 missed the measured gap by 0.3 eV on average, and was up to about 1 eV too narrow in ionic ones."}, "structure": {"cell": {"a": 9.819, "c": 46.512}, "sites": [["Cs", "6c", 0, 0, 0.1269], ["Cs", "6c", 0, 0, 0.2874], ["B", "18f", 0.0218, 0.1142, 0.529], ["B", "18f", 0.034, 0.9163, 0.9712], ["B", "18f", 0.036, 0.1839, 0.493], ["B", "18f", 0.0549, 0.8641, 0.0069], ["Br", "18f", 0.0162, 0.745, 0.1833], ["Br", "18f", 0.0409, 0.2582, 0.6508], ["Br", "18f", 0.0436, 0.2446, 0.5622], ["Br", "18f", 0.0713, 0.8192, 0.9377]], "relaxed_in": "r²SCAN+rVV10", "starting_structure": "a calculated one from the Materials Project"}, "values": {"band_gap_eV": 3.89, "gap_type": "direct", "valence_top_at": "Γ", "conduction_bottom_at": "Γ", "least_direct_gap_eV": 3.89, "band_gap_with_spin_orbit_eV": 3.86}, "ground_state": {"method": "r²SCAN+rVV10", "program": "dft", "energy_above_hull_meV_per_atom": 0, "band_gap_eV": 3.16, "magnetic_order": "none"}, "notes_on_the_results": {"notes": ["The gap with spin–orbit coupling is HSE06's, less the 0.03 eV that the coupling takes from the gap in r²SCAN on this structure."]}, "run_times": {"this_property": ["HSE06 single point with band energies (52 atoms, 4 k-points, bands at 2 k-points): 30 s on 32 vCPUs (AMD EPYC).", "r²SCAN single point, 2 runs (52 atoms): 9 s (16 k-points) and 13 s (32 k-points) on 16 vCPUs (AMD EPYC).", "r²SCAN single point with band energies, 2 runs (52 atoms, 16 k-points): 11 s (bands at 3 k-points) and 29 s (bands at 33 k-points) on 16 vCPUs (AMD EPYC).", "r²SCAN+SOC single point with band energies (52 atoms, 16 k-points, with a search for the band edges over many further k-points): 36 s on 16 vCPUs (AMD EPYC).", "Together these used 42 vCPU-minutes.", "Of these, the runs added for a study of the band edges with spin–orbit coupling (methods run: r²SCAN, r²SCAN+SOC) used 26 vCPU-minutes.", "A calculation may also rest on runs that weren't added for it."]}}